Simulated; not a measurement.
{"material": "LaGa₀.₅In₀.₅O₃/LaGaO₃ on SrTiO₃(001)", "family": "junctions of perovskite oxides", "design": {"substrate": "SrTiO3", "face": "001", "first": "LaGa0.5In0.5O3", "second": "LaGaO3"}, "junction": "LaGa₀.₅In₀.₅O₃/LaGaO₃ on SrTiO₃(001)", "structure": "perovskite", "substrate": "SrTiO₃", "face": "(001)", "method": {"program": "dft", "version": "0.2.0 for most permittivities and relaxations of superlattices", "settings": "PAW at 520 eV. Each layer is relaxed in r²SCAN as a strained bulk crystal. Its band edges are those of a dielectric-dependent hybrid, which is PBE0 with its share of exact exchange set once to the inverse of the layer's electronic permittivity in r²SCAN. r²SCAN adds the shifts from a finer k-mesh and from spin–orbit coupling. The potentials at the atoms of an r²SCAN superlattice line up the two layers, whose middles are held while the interfaces relax, and the barriers are the mean of its two interfaces'."}, "check_against_measurements": {"summary": "The barrier for holes was compared with five measured junctions (Schafranek et al., 2011; Treske et al., 2015; Baniecki et al., 2017; Kim et al., 2019; Hoffmann et al., 2026), which are too few for a verdict. Two of the five are photoemission values that their authors think 0.3 and 0.4 eV too small, and two more junctions were left out since laboratories disagree. Its mean error was 0.58 eV in a value, more than the measured values' mean size of 0.34 eV, and 0.43 eV in a change between two junctions, which beats predicting no change (0.73 eV) only through one of the five. Two barriers calculated as 1.1 eV were measured as 0.16 and 0.30 eV, and one calculated as −0.54 eV as 0.15 eV. HSE06, which hadn't been chosen beforehand, did better on the same five, with 0.37 eV in a value and 0.16 eV in a change. The barrier for electrons did worse than predicting no change, with a mean error of 1.2 eV on six junctions, whose values were derived from valence offsets and gaps, or from tunnelling fits that their authors call underestimates (Kim et al., 2017 and 2019; Cho et al., 2021). Alloys and the gaps are unchecked.", "properties": {"barrier for holes": {"bar": "missed, with too few cases, an error in a change of 0.43 eV, against a bar of 0.35 and 0.73 for predicting no change, and an error in a value of 0.58 eV, against a bar of 0.17", "least_change_taken_as_resolved": "0.75 eV"}}, "failed": {"barrier for electrons": "an error in a change of 0.83 eV, against a bar of 0.13 and 0.27 for predicting no change"}}, "warnings": "An alloy is one small ordered cell, the interfaces are undoped, and the atoms don't vibrate. Whether a layer could be grown, or would relax its strain, separate or take another structure, is untested. Each bulk layer keeps a centre of inversion, so a ferroelectric is calculated unpolarised. The superlattice's free planes can polarise. In five junctions with a titanate, barring their moves in the plane changed the r²SCAN line-up by up to 0.05 eV. Relaxed in the DFT code's r²SCAN, eleven alloys' lattice constants lay from 0.1% below to 0.8% above the interpolated ones, so an alloy's strains can be out by that much. Two B cations in equal amounts are in rock-salt order, whose gap may be far from a random alloy's. The layers share an AO plane at one interface and a BO₂ plane at the other, and the barriers are the mean of the two. Those planes leave no charge even where the cations' valences differ, so any electron gas is left out.", "definitions": "The barrier for electrons is the second layer's conduction edge less the first's, and that for holes is the first's valence edge less the second's. Of the four methods, the last is the result, and the only one that the check against measurements speaks of. The substrate only sets the lattice in the plane. Strain is positive under tension, against a lattice that in an alloy is interpolated linearly between calculated ones.", "barriers_from_the_first_layer_into_the_second_eV": {"r²SCAN": {"electrons": 0.159, "holes": 0.046}, "HSE06": {"electrons": 0.218, "holes": 0.104}, "dielectric-dependent hybrid": {"electrons": 0.189, "holes": 0.077}, "that hybrid with spin–orbit coupling": {"electrons": 0.188, "holes": 0.077}}, "calculated_alignment": "between straddling and staggered, as one barrier is under 0.1 eV", "layers": [{"material": "LaGa₀.₅In₀.₅O₃", "is_an_ordered_model_of_an_alloy": true, "strains_along_the_cell_vectors_in_the_plane_percent": [-2.64, -2.64], "principal_strains_in_the_plane_percent": [-2.64, -2.64], "strain_along_the_growth_percent": 3.18, "mean_bonds_A": {"In–O": 2.136, "Ga–O": 1.982}, "mean_B_O_B_angles_degrees": {"in the plane": 149.4, "across the plane": 153.4}, "electronic_permittivity_r2scan": 4.54, "share_of_exact_exchange": 0.22, "orbitals_of_the_edges_r2scan": {"valence": {"O 2p": 0.935, "In 4d": 0.032, "Ga 3d": 0.02, "La 4f": 0.009}, "conduction": {"O 2s": 0.263, "O 2p": 0.142, "In 5s": 0.237, "Ga 4s": 0.15, "La 5s": 0.022, "La 6s": 0.164, "La 4f": 0.018}}, "gap_eV": {"r²SCAN": 4.153, "HSE06": 5.067, "dielectric-dependent hybrid": 5.511, "that hybrid with spin–orbit coupling": 5.512}, "structure_before_relaxing_A": {"symbols": ["O", "O", "O", "O", "O", "O", "O", "O", "O", "O", "O", "O", "In", "Ga", "Ga", "In", "La", "La", "La", "La"], "cell": [[5.524, 0.0, 0.0], [0.0, 5.524, 0.0], [0.0, 0.0, 8.15403]], "positions": [[1.2429, 1.5191, -0.203857], [4.0049, 1.2429, 0.203857], [1.5191, 4.2811, -0.203857], [4.2811, 4.0049, 0.203857], [0.276191, 0.0, 2.038508], [2.485809, 2.762, 2.038508], [1.2429, 1.5191, 4.280872], [4.0049, 1.2429, 3.873158], [1.5191, 4.2811, 4.280872], [4.2811, 4.0049, 3.873158], [-0.276191, 0.0, 6.115523], [3.038191, 2.762, 6.115523], [0.0, 0.0, 0.0], [2.762, 2.762, 0.0], [0.0, 0.0, 4.077015], [2.762, 2.762, 4.077015], [2.762, 0.0, 2.038508], [0.0, 2.762, 2.038508], [2.762, 0.0, 6.115523], [0.0, 2.762, 6.115523]]}, "structure_after_relaxing_A": {"symbols": ["O", "O", "O", "O", "O", "O", "O", "O", "O", "O", "O", "O", "In", "Ga", "Ga", "In", "La", "La", "La", "La"], "cell": [[5.524, 0.0, 0.0], [0.0, 5.524, 0.0], [-0.117117, 0.0, 8.279122]], "positions": [[1.091924, 1.676498, 7.873133], [3.826039, 1.186503, 0.403853], [1.580844, 4.337497, 7.875269], [4.314959, 3.847502, 0.405989], [0.447409, 0.10554, 2.141692], [2.256032, 2.86754, 1.997869], [1.00548, 1.575497, 4.543414], [3.912483, 1.085502, 3.733572], [1.4944, 4.438498, 4.54555], [4.401403, 3.948503, 3.735708], [4.959474, -0.10554, 6.13743], [3.150851, 2.65646, 6.281253], [-0.0, -0.0, -0.0], [2.762, 2.762, 0.0], [-0.058559, -0.0, 4.139561], [2.703441, 2.762, 4.139561], [2.795327, -0.203692, 2.055033], [-0.091885, 2.558308, 2.084528], [2.611556, 0.203692, 6.224089], [-0.025232, 2.965692, 6.194594]]}}, {"material": "LaGaO₃", "is_an_ordered_model_of_an_alloy": false, "strains_along_the_cell_vectors_in_the_plane_percent": [0.27, 0.27], "principal_strains_in_the_plane_percent": [0.27, 0.27], "strain_along_the_growth_percent": -0.28, "mean_bonds_A": {"Ga–O": 1.982}, "mean_B_O_B_angles_degrees": {"in the plane": 160.0, "across the plane": 157.4}, "electronic_permittivity_r2scan": 4.63, "share_of_exact_exchange": 0.216, "orbitals_of_the_edges_r2scan": {"valence": {"O 2p": 0.932, "La 5p": 0.015, "La 5d": 0.04, "La 4f": 0.008}, "conduction": {"O 2s": 0.251, "O 2p": 0.09, "Ga 4s": 0.512, "La 5s": 0.013, "La 6s": 0.073, "La 5d": 0.052, "La 4f": 0.009}}, "gap_eV": {"r²SCAN": 4.358, "HSE06": 5.389, "dielectric-dependent hybrid": 5.776, "that hybrid with spin–orbit coupling": 5.777}, "structure_before_relaxing_A": {"symbols": ["O", "O", "O", "O", "O", "O", "O", "O", "O", "O", "O", "O", "Ga", "Ga", "Ga", "Ga", "La", "La", "La", "La"], "cell": [[5.524, 0.0, 0.0], [0.0, 5.524, 0.0], [0.0, 0.0, 7.777301]], "positions": [[1.2429, 1.5191, -0.194455], [4.0049, 1.2429, 0.194455], [1.5191, 4.2811, -0.194455], [4.2811, 4.0049, 0.194455], [0.276168, 0.0, 1.944325], [2.485832, 2.762, 1.944325], [1.2429, 1.5191, 4.083106], [4.0049, 1.2429, 3.694196], [1.5191, 4.2811, 4.083106], [4.2811, 4.0049, 3.694196], [-0.276168, 0.0, 5.832976], [3.038168, 2.762, 5.832976], [0.0, 0.0, 0.0], [2.762, 2.762, 0.0], [0.0, 0.0, 3.888651], [2.762, 2.762, 3.888651], [2.762, 0.0, 1.944325], [0.0, 2.762, 1.944325], [2.762, 0.0, 5.832976], [0.0, 2.762, 5.832976]]}, "structure_after_relaxing_A": {"symbols": ["O", "O", "O", "O", "O", "O", "O", "O", "O", "O", "O", "O", "Ga", "Ga", "Ga", "Ga", "La", "La", "La", "La"], "cell": [[5.524, 0.0, 0.0], [0.0, 5.524, 0.0], [0.0, 0.0, 7.768151]], "positions": [[1.249102, 1.516124, 7.479342], [4.011102, 1.245876, 0.288809], [1.512898, 4.278124, 7.479342], [4.274898, 4.007876, 0.288809], [0.384251, 0.051706, 1.942038], [2.377749, 2.813706, 1.942038], [1.249102, 1.516124, 4.172884], [4.011102, 1.245876, 3.595267], [1.512898, 4.278124, 4.172884], [4.274898, 4.007876, 3.595267], [5.139749, -0.051706, 5.826113], [3.146251, 2.710294, 5.826113], [0.0, -0.0, 0.0], [2.762, 2.762, 0.0], [0.0, -0.0, 3.884075], [2.762, 2.762, 3.884075], [2.792411, -0.119571, 1.942038], [-0.030411, 2.642429, 1.942038], [2.731589, 0.119571, 5.826113], [0.030411, 2.881571, 5.826113]]}}], "superlattice": {"thicknesses_A": {"LaGa₀.₅In₀.₅O₃": 22.8, "LaGaO₃": 25.2}, "atoms_held": [1, 3, 6, 8, 11, 14, 17, 20, 23, 26, 29, 31, 34, 36, 39, 42, 45, 48, 51, 53, 56, 59, 63, 66, 70, 73, 76, 79, 82, 85, 89, 92, 95, 98, 102, 105, 108, 111, 115, 118], "structure_before_relaxing_A": {"symbols": ["O", "O", "O", "O", "O", "O", "O", "O", "O", "O", "O", "O", "O", "O", "O", "O", "O", "O", "O", "O", "O", "O", "O", "O", "O", "O", "O", "O", "O", "O", "O", "O", "O", "In", "In", "In", "Ga", "Ga", "Ga", "Ga", "Ga", "In", "In", "In", "La", "La", "La", "La", "La", "La", "La", "La", "La", "La", "La", "O", "O", "O", "O", "O", "O", "O", "O", "O", "O", "O", "O", "O", "O", "O", "O", "O", "O", "O", "O", "O", "O", "O", "O", "O", "O", "O", "O", "O", "O", "O", "O", "O", "O", "O", "O", "O", "O", "O", "Ga", "Ga", "Ga", "Ga", "Ga", "Ga", "Ga", "Ga", "Ga", "Ga", "Ga", "Ga", "Ga", "La", "La", "La", "La", "La", "La", "La", "La", "La", "La", "La", "La", "La"], "cell": [[5.524, 0.0, 0.0], [0.0, 5.524, 0.0], [-0.322072, 0.0, 48.014076]], "positions": [[0.886969, 1.676498, 47.608087], [1.091924, 1.676498, 7.873133], [0.974807, 1.676498, 16.152255], [3.708922, 1.186503, 8.682975], [3.591805, 1.186503, 16.962097], [1.375889, 4.337497, 47.610223], [1.580844, 4.337497, 7.875269], [1.463727, 4.337497, 16.154391], [4.197842, 3.847502, 8.685111], [4.080725, 3.847502, 16.964233], [0.447409, 0.10554, 2.141692], [0.330292, 0.10554, 10.420814], [0.213175, 0.10554, 18.699936], [2.256032, 2.86754, 1.997869], [2.138915, 2.86754, 10.276991], [2.021798, 2.86754, 18.556113], [1.00548, 1.575497, 4.543414], [0.888363, 1.575497, 12.822536], [0.771246, 1.575497, 21.101658], [3.912483, 1.085502, 3.733572], [3.795366, 1.085502, 12.012694], [3.678249, 1.085502, 20.291816], [1.4944, 4.438498, 4.54555], [1.377283, 4.438498, 12.824672], [1.260166, 4.438498, 21.103794], [4.401403, 3.948503, 3.735708], [4.284286, 3.948503, 12.01483], [4.167169, 3.948503, 20.293952], [4.959474, 5.41846, 6.13743], [4.842357, 5.41846, 14.416552], [3.150851, 2.65646, 6.281253], [3.033734, 2.65646, 14.560375], [2.916617, 2.65646, 22.839497], [0.0, 0.0, -0.0], [5.406883, 0.0, 8.279122], [5.289766, 0.0, 16.558244], [2.644883, 2.762, 8.279122], [2.527766, 2.762, 16.558244], [5.465441, 0.0, 4.139561], [5.348324, 0.0, 12.418683], [5.231207, 0.0, 20.697805], [2.703441, 2.762, 4.139561], [2.586324, 2.762, 12.418683], [2.469207, 2.762, 20.697805], [2.795327, 5.320308, 2.055033], [2.67821, 5.320308, 10.334155], [2.561093, 5.320308, 18.613277], [5.432115, 2.558308, 2.084528], [5.314998, 2.558308, 10.36365], [5.197881, 2.558308, 18.642772], [2.611556, 0.203692, 6.224089], [2.494439, 0.203692, 14.503211], [-0.025232, 2.965692, 6.194594], [5.381651, 2.965692, 14.473716], [5.264534, 2.965692, 22.752838], [0.92703, 1.516124, 24.420814], [0.92703, 1.516124, 32.188965], [0.92703, 1.516124, 39.957116], [3.68903, 1.245876, 24.998432], [3.68903, 1.245876, 32.766583], [3.68903, 1.245876, 40.534734], [4.011102, 1.245876, 0.288809], [1.190826, 4.278124, 24.420814], [1.190826, 4.278124, 32.188965], [1.190826, 4.278124, 39.957116], [3.952826, 4.007876, 24.998432], [3.952826, 4.007876, 32.766583], [3.952826, 4.007876, 40.534734], [4.274898, 4.007876, 0.288809], [0.062179, 0.051706, 26.651661], [0.062179, 0.051706, 34.419812], [0.062179, 0.051706, 42.187963], [2.055677, 2.813706, 26.651661], [2.055677, 2.813706, 34.419812], [2.055677, 2.813706, 42.187963], [0.92703, 1.516124, 28.882507], [0.92703, 1.516124, 36.650658], [0.92703, 1.516124, 44.418809], [3.68903, 1.245876, 28.30489], [3.68903, 1.245876, 36.073041], [3.68903, 1.245876, 43.841192], [1.190826, 4.278124, 28.882507], [1.190826, 4.278124, 36.650658], [1.190826, 4.278124, 44.418809], [3.952826, 4.007876, 28.30489], [3.952826, 4.007876, 36.073041], [3.952826, 4.007876, 43.841192], [4.817677, 5.472294, 22.767585], [4.817677, 5.472294, 30.535736], [4.817677, 5.472294, 38.303887], [4.817677, 5.472294, 46.072038], [2.824179, 2.710294, 30.535736], [2.824179, 2.710294, 38.303887], [2.824179, 2.710294, 46.072038], [5.201928, -0.0, 24.709623], [5.201928, -0.0, 32.477774], [5.201928, -0.0, 40.245925], [2.439928, 2.762, 24.709623], [2.439928, 2.762, 32.477774], [2.439928, 2.762, 40.245925], [2.762, 2.762, 0.0], [5.201928, -0.0, 28.593698], [5.201928, -0.0, 36.361849], [5.201928, -0.0, 44.13], [2.439928, 2.762, 28.593698], [2.439928, 2.762, 36.361849], [2.439928, 2.762, 44.13], [2.470339, 5.404429, 26.651661], [2.470339, 5.404429, 34.419812], [2.470339, 5.404429, 42.187963], [5.171517, 2.642429, 26.651661], [5.171517, 2.642429, 34.419812], [5.171517, 2.642429, 42.187963], [2.409517, 0.119571, 22.767585], [2.409517, 0.119571, 30.535736], [2.409517, 0.119571, 38.303887], [2.409517, 0.119571, 46.072038], [5.232339, 2.881571, 30.535736], [5.232339, 2.881571, 38.303887], [-0.291661, 2.881571, 46.072038]]}, "structure_after_relaxing_A": {"symbols": ["O", "O", "O", "O", "O", "O", "O", "O", "O", "O", "O", "O", "O", "O", "O", "O", "O", "O", "O", "O", "O", "O", "O", "O", "O", "O", "O", "O", "O", "O", "O", "O", "O", "In", "In", "In", "Ga", "Ga", "Ga", "Ga", "Ga", "In", "In", "In", "La", "La", "La", "La", "La", "La", "La", "La", "La", "La", "La", "O", "O", "O", "O", "O", "O", "O", "O", "O", "O", "O", "O", "O", "O", "O", "O", "O", "O", "O", "O", "O", "O", "O", "O", "O", "O", "O", "O", "O", "O", "O", "O", "O", "O", "O", "O", "O", "O", "O", "Ga", "Ga", "Ga", "Ga", "Ga", "Ga", "Ga", "Ga", "Ga", "Ga", "Ga", "Ga", "Ga", "La", "La", "La", "La", "La", "La", "La", "La", "La", "La", "La", "La", "La"], "cell": [[5.524, 0.0, 0.0], [0.0, 5.524, 0.0], [-0.322072, 0.0, 48.014076]], "positions": [[0.858518, 1.683244, 47.70325], [1.091924, 1.676498, 7.873133], [0.973236, 1.67575, 16.1499], [3.708922, 1.186503, 8.682975], [3.588333, 1.183298, 16.965063], [1.372233, 4.345486, 47.706038], [1.580844, 4.337497, 7.875269], [1.464922, 4.338286, 16.153987], [4.197842, 3.847502, 8.685111], [4.081471, 3.843423, 16.967729], [0.433467, 0.101775, 2.199085], [0.330292, 0.10554, 10.420814], [0.204623, 0.102381, 18.696675], [2.254513, 2.865215, 2.045521], [2.138915, 2.86754, 10.276991], [2.02135, 2.863986, 18.547144], [0.999406, 1.576869, 4.566497], [0.888363, 1.575497, 12.822536], [0.755941, 1.581681, 21.076055], [3.903136, 1.082544, 3.770597], [3.795366, 1.085502, 12.012694], [3.663929, 1.062189, 20.316071], [1.490314, 4.43855, 4.567948], [1.377283, 4.438498, 12.824672], [1.267996, 4.442923, 21.081508], [4.395436, 3.946297, 3.770712], [4.284286, 3.948503, 12.01483], [4.17386, 3.935516, 20.325159], [4.956594, 5.419939, 6.152122], [4.842357, 5.41846, 14.416552], [3.150083, 2.657356, 6.299764], [3.033734, 2.65646, 14.560375], [2.865825, 2.691796, 22.795632], [-0.004595, -0.010999, 0.084506], [5.406883, 0.0, 8.279122], [5.287677, -0.001475, 16.558191], [2.644883, 2.762, 8.279122], [2.52811, 2.760561, 16.554229], [5.457142, -0.001065, 4.175035], [5.348324, 0.0, 12.418683], [5.237932, -0.004848, 20.70661], [2.698861, 2.761028, 4.171151], [2.586324, 2.762, 12.418683], [2.455504, 2.751056, 20.67604], [2.783021, 5.316186, 2.096257], [2.67821, 5.320308, 10.334155], [2.555124, 5.317102, 18.615086], [5.429369, 2.554713, 2.127203], [5.314998, 2.558308, 10.36365], [5.194047, 2.553814, 18.651536], [2.610582, 0.205102, 6.236529], [2.494439, 0.203692, 14.503211], [-0.029849, 2.966633, 6.209961], [5.381651, 2.965692, 14.473716], [5.250629, 2.93782, 22.761905], [0.916785, 1.532708, 24.406404], [0.92703, 1.516124, 32.188965], [0.937222, 1.510399, 39.946046], [3.688382, 1.247857, 25.019665], [3.68903, 1.245876, 32.766583], [3.701124, 1.261527, 40.518501], [3.802593, 1.174629, 0.428207], [1.199378, 4.296072, 24.407849], [1.190826, 4.278124, 32.188965], [1.181425, 4.272648, 39.946048], [3.957101, 4.01758, 25.01557], [3.952826, 4.007876, 32.766583], [3.943662, 4.024327, 40.517938], [4.313766, 3.824323, 0.436247], [0.069273, 0.058071, 26.648657], [0.062179, 0.051706, 34.419812], [0.069696, 0.056973, 42.164228], [2.053408, 2.817792, 26.650339], [2.055677, 2.813706, 34.419812], [2.051683, 2.821667, 42.166793], [0.932699, 1.515258, 28.884115], [0.92703, 1.516124, 36.650658], [0.931942, 1.530955, 44.391783], [3.694073, 1.253139, 28.307762], [3.68903, 1.245876, 36.073041], [3.698848, 1.268956, 43.789742], [1.189281, 4.276843, 28.883924], [1.190826, 4.278124, 36.650658], [1.199748, 4.291661, 44.393415], [3.950756, 4.013811, 28.307226], [3.952826, 4.007876, 36.073041], [3.950173, 4.022655, 43.786247], [4.779378, 5.444001, 22.732553], [4.818862, 5.474031, 30.535491], [4.817677, 5.472294, 38.303887], [4.783515, 5.461068, 45.99333], [2.824975, 2.712246, 30.536967], [2.824179, 2.710294, 38.303887], [2.868561, 2.68875, 46.058788], [5.192503, 0.014028, 24.696242], [5.201928, 0.0, 32.477774], [5.202903, 0.004663, 40.231139], [2.449766, 2.771613, 24.719401], [2.439928, 2.762, 32.477774], [2.440442, 2.766627, 40.235779], [2.737513, 2.758437, 0.054251], [5.20457, 0.002249, 28.591812], [5.201928, 0.0, 36.361849], [5.198087, 0.012796, 44.082577], [2.44084, 2.764286, 28.596358], [2.439928, 2.762, 36.361849], [2.454158, 2.77963, 44.107157], [2.47129, 5.408933, 26.659456], [2.470339, 5.404429, 34.419812], [2.472661, 5.415603, 42.160923], [5.171236, 2.645529, 26.654807], [5.171517, 2.642429, 34.419812], [5.176118, 2.654914, 42.156254], [2.402152, 0.156519, 22.776196], [2.411004, 0.119515, 30.53715], [2.409517, 0.119571, 38.303887], [2.401457, 0.173482, 46.027145], [5.232913, 2.881742, 30.535837], [5.232339, 2.881571, 38.303887], [-0.28063, 2.915652, 46.01505]]}}, "run_times": ["r²SCAN relaxation of a strained layer in the DFT code, 4 runs (20 atoms): 61 to 101 s each on 16 vCPUs (AMD EPYC, Intel Xeon).", "r²SCAN bands and permittivity of a strained layer in the DFT code, 2 runs (20 atoms): 72 to 225 s each on 16 vCPUs (AMD EPYC, Intel Xeon).", "r²SCAN, HSE06, dielectric-dependent hybrid and spin–orbit levels of a strained layer in the DFT code, 2 runs (20 atoms): 107 to 112 s each on 16 vCPUs (AMD EPYC).", "r²SCAN relaxation of the superlattice (120 atoms): 199 s on 16 vCPUs (AMD EPYC)."]}